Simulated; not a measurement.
{"formula": "CaCr2O7", "space_group": "P2_1", "property": "band gap", "method": {"name": "HSE06, without phonons or spin–orbit coupling, but for the values that name the coupling", "program": "dft", "known_error": "We have no test on chromates, and in our tests on 35 oxides of other early transition metals with wide gaps, HSE06 lay 1.0 eV above the measured edge of absorption on average."}, "notes": ["The chromate ion also absorbs light below this gap, by an excitation within the ion, so the gap is no edge of absorption.", "Coordinates of k are in the reciprocal axes of the conventional cell."], "caution": "The crystal's structure or ground state is in some doubt; see the notes after the results.", "values": {"band_gap_eV": 3.72, "gap_type": "indirect, but nearly direct", "valence_top_at": "Γ", "conduction_bottom_at": "zone-boundary point k = (0, 0, 0.5)", "least_direct_gap_eV": 3.74, "least_direct_gap_at": "zone-boundary point k = (0, 0, 0.5)", "band_gap_with_spin_orbit_eV": 3.71}, "structure": {"cell": {"a": 7.214, "b": 7.249, "c": 6.744, "beta": 104.86}, "sites": [["Ca", "2a", 0.0325, 0, 0.1294], ["Cr", "2a", 0.0872, 0.502, 0.3526], ["Cr", "2a", 0.4291, 0.587, 0.7512], ["O", "2a", 0.0364, 0.6785, 0.1978], ["O", "2a", 0.0466, 0.9976, 0.492], ["O", "2a", 0.2919, 0.5148, 0.8904], ["O", "2a", 0.052, 0.3227, 0.2019], ["O", "2a", 0.32, 0.51, 0.4936], ["O", "2a", 0.435, 0.8035, 0.7506], ["O", "2a", 0.3572, 1.0007, 0.1752]], "relaxed_in": "r²SCAN", "starting_structure": "a calculated one from the Materials Project"}, "ground_state": {"method": "r²SCAN", "program": "dft", "energy_above_hull_meV_per_atom": 41, "band_gap_eV": 2.54, "magnetic_order": "none"}, "notes_on_the_results": {"notes": ["The gap with spin–orbit coupling is HSE06's, less the 0.01 eV that the coupling takes from the gap in r²SCAN on this structure.", "The remaining notes are on the crystal's structure and ground state.", "The crystal's relaxation moved far from the starting structure."]}, "run_times": {"this_property": ["HSE06 single point with band energies (20 atoms, 30 k-points, bands at 7 k-points): 59 s on 16 vCPUs (Intel Xeon).", "r²SCAN+SOC single point with band energies (20 atoms, 30 k-points, with a search for the band edges over many further k-points): 2.2 min on 16 vCPUs (Intel Xeon).", "Together these used 51 vCPU-minutes.", "Of these, the runs added for a study of the band edges with spin–orbit coupling (methods run: r²SCAN+SOC) used 36 vCPU-minutes.", "A calculation may also rest on runs that weren't added for it."]}}